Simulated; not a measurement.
{"formula": "PuRuGaH2", "space_group": "Cmcm", "property": "magnetic ground state among collinear orders", "method": {"name": "r²SCAN", "program": "dft", "known_error": "On compounds of Ce, Yb and the actinides in our tests, it told rightly whether a magnet has a net moment or is an antiferromagnet in 29 of 41, and gave moments to 30 of 43 that have no magnetic order."}, "notes": ["The moments are spins alone, and a site's is that within a sphere whose radius is about 0.4 of its atom's shortest bond.", "The values with spin–orbit coupling rest on a further run, with no atom moved and the spins started along c. All the others leave it out. A small change in an actinide's spin doesn't show that the coupling matters little.", "A partly filled 5f shell has several states in r²SCAN, and a calculation can end in one that is up to 0.1 eV per atom above the lowest, with another gap and another ranking of the magnetic orders. In our tests, r²SCAN's volumes for metals with moments on plutonium ran from 6% too small to 10% too large.", "The moments on plutonium are the spins alone, without the orbital moment, which opposes the spin and is usually as large or larger. The real moments on plutonium, and their order, may be quite different, and in many such metals they vanish. With five 5f electrons plutonium's real moment is about 1 μB at most, and with six it is zero, so a larger spin here doesn't mean a larger real moment.", "The fillings of the 5f orbitals in these states weren't compared, so some of the difference between them may not be a coupling of the spins.", "DFT can miss strong correlation in the 5f bands of plutonium, so the real states at the Fermi level may be quite different.", "r²SCAN can give a metal moments that are too large, or that the real one lacks, and can choose the wrong order."], "caution": "Some of these results are doubtful; see the notes after them.", "values": {"magnetic_order": "antiferromagnetic", "kind_of_order_is_decided_in_this_method": true, "net_moment_μB_per_formula_unit": 0.0, "site_moments_μB": {"Pu": [4.31, -4.31], "Ru": [0.07, -0.07]}, "with_spin_orbit": {"sizes_of_spin_moments_μB": {"Pu": 4.08}}, "without_it_on_the_same_k_points": {"sizes_of_spin_moments_μB": {"Pu": 4.32}}, "list_of_orders": [{"order": "spins opposed in half of the Pu–Pu pairs at 3.71 Å, all at 3.88 Å and half at 5.32 Å", "energy_meV_per_magnetic_atom": -24}, {"order": "the ground state's order (spins opposed in all of the Pu–Pu pairs at 3.71 Å, none at 3.88 Å and none at 5.32 Å)", "energy_meV_per_magnetic_atom": -23}, {"order": "spins opposed in half of the Pu–Pu pairs at 3.71 Å, all at 3.88 Å and all at 5.32 Å", "energy_meV_per_magnetic_atom": -6.7}, {"order": "spins opposed in half of the Pu–Pu pairs at 3.71 Å, all at 3.88 Å and none at 5.32 Å", "energy_meV_per_magnetic_atom": -3.3}, {"order": "parallel spins", "energy_meV_per_magnetic_atom": 0}]}, "structure": {"cell": {"a": 3.878, "b": 10.697, "c": 6.007}, "sites": [["Pu", "4c", 0, 0.3032, 0.25], ["Ru", "4a", 0, 0, 0], ["Ga", "4c", 0, 0.579, 0.25], ["H", "8f", 0, 0.1608, 0.5472]], "relaxed_in": "r²SCAN", "starting_structure": "a calculated one from the Alexandria database"}, "ground_state": {"method": "r²SCAN", "program": "dft", "energy_above_hull_meV_per_atom": 0}, "notes_on_the_results": {"notes": ["By their coarse meshes of k-points, the list's energies can be several meV off.", "Spins are opposed in all of the Pu–Pu pairs at 3.75 Å and in none at 3.88 Å. The spins form alternating (011) layers, 2.6 Å apart.", "This is the lowest state found from nine collinear starts. The list's distances and energies, per Pu, are from rougher runs with fewer k-points, on the structure relaxed from parallel spins. With the two compared states relaxed and with the full k-points, this state lies 46 meV per Pu below parallel spins. The order that is lowest in the list has no final run to set against this one, so the pattern of the opposed spins is in doubt. The list leaves out further states, from +19.3 up.", "This order ends lower than in the list, after a relaxation that shifts atoms by up to 0.08 Å."]}}